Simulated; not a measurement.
{"formula": "CaSnSiO5", "space_group": "C2/c", "property": "the electronic and static permittivities, Born charges and optical vibrations at Γ", "method": {"name": "the dielectric response, starting from the crystal as relaxed in r²SCAN+rVV10", "program": "our DFT code", "run_in": "r²SCAN+rVV10", "as_run": ["Our DFT code calculated the response to a field by perturbation theory in r²SCAN, and the vibrations at Γ from displacements in r²SCAN+rVV10, for the relaxed crystal."], "by_quantity": ["birefringence: r²SCAN, of the electrons alone, at long wavelengths; in size", "electronic permittivity: r²SCAN", "refractive index: r²SCAN, of the electrons alone, at long wavelengths"], "in_general": "Perturbation theory gives the electronic permittivity and, except in most magnets, the Born charges. Where it can't take the ground state's functional, another stands in. Harmonic vibrations give the ions' part. Against measurements, r²SCAN's electronic permittivity was typically 5% off (HSE06's 2%), at worst 31% high or 66% low, and the top frequency 3%. Across 120 crystals, r²SCAN's static permittivity was typically 4% off below 20, and 21% above. Our DFT code gives the electrons' response and force constants. A repeat uses VASP. Our own scripts take slopes where runs give only forces or Berry phases, impose symmetry and sum rules, find the modes, and apply Gonze and Lee's formulas."}, "notes": ["Our DFT code calculated the response to a field by perturbation theory in r²SCAN, and the vibrations at Γ from displacements in r²SCAN+rVV10, for the relaxed crystal."], "caution": "Some of these results are doubtful; see the notes after them.", "structure": {"cell": {"a": 6.657, "b": 8.893, "c": 7.134, "beta": 113.31}, "sites": [["Ca", "4e", 0, 0.3379, 0.25], ["Sn", "4a", 0, 0, 0], ["Si", "4e", 0, 0.6816, 0.25], ["O", "4e", 0, 0.0886, 0.25], ["O", "8f", 0.1112, 0.2127, 0.6286], ["O", "8f", 0.1745, 0.4327, 0.9147]], "relaxed_in": "r²SCAN+rVV10", "starting_structure": "a measured one from the Crystallography Open Database"}, "values": {"electronic_permittivity": "3.22 (in r²SCAN)", "static_permittivity": 19.2, "refractive_index": "1.793 (in r²SCAN)", "birefringence": "0.048 (in r²SCAN)", "lowest_optical_vibration_at_Γ_in_cm⁻¹": 16, "highest_vibration_at_Γ_without_the_longitudinal_shift_in_cm⁻¹": 964, "highest_vibration_at_Γ_with_the_longitudinal_shift_in_cm⁻¹": 1008}, "notes_on_the_results": {"notes": ["Electronic permittivity ε∞, with the ions held: 3.31 along b, and from 3.14 to 3.20 in the plane of a and c, with a mean of 3.22. Well below the gap and above the vibrations, the mean gives a refractive index of 1.793, and the birefringence is 0.048.", "Born charges in e, as means over directions: Ca +2.47 (principal values +2.15, +2.47 and +2.79), Sn +4.11, Si +3.23 (principal values +2.96, +3.17 and +3.55), O1 −1.94 (principal values −2.54, −1.98 and −1.32), O2 −1.96 (principal values −2.68, −1.69 and −1.50), O3 −1.98 (principal values −2.84, −1.67 and −1.42).", "Static permittivity, with the ions free and the cell held: 8.51 along b, and from 9.96 to 39.2 in the plane of a and c, with a mean of 19.2. Of the 16.0 that the ions add to the mean, 10.4 comes from the vibration at 46 cm⁻¹ (kinetic energy 80% Ca and 14% Sn). The polar vibrations' mean frequency, weighted by what each adds and taken over inverse squares, is 57 cm⁻¹.", "Optical vibrations at Γ, without the longitudinal shift, run from 16 to 964 cm⁻¹, and number 45. The lowest one's kinetic energy is 81% Ca and 18% O, and the highest one's 68% O and 32% Si. With the field that a long polar wave brings, the highest frequency in any direction is 1008 cm⁻¹, and that vibration's kinetic energy is 57% O and 42% Si.", "The lowest frequency is too near zero to tell whether the crystal would distort, since for such a vibration a real one under 20 cm⁻¹ can't be told from an imaginary one."], "on_the_method": {"caveats": ["The lowest frequency is too near zero to tell whether the crystal would distort, since for such a vibration a real one under 20 cm⁻¹ can't be told from an imaginary one."]}}, "run_times": {"this_calculation": ["Our DFT code, r²SCAN+rVV10 finite-difference Γ-point phonons with their ground state (16 atoms, 48 k-points): 61 s on 16 vCPUs (AMD EPYC).", "Our DFT code, r²SCAN DFPT permittivity and Born charges with their ground state (16 atoms, 48 k-points, further k-points of its own for the field's response): 23 s on 16 vCPUs (Intel Xeon).", "Together these used 22 vCPU-minutes."]}}